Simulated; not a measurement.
{"formula": "Pd7InSb2P2", "space_group": "I4/mmm", "property": "plasma frequency and Fermi velocity", "method": {"name": "r²SCAN", "program": "The DFT code and BoltzTraP2 26.3.1", "known_error": "In our tests on 28 metals, its plasma frequencies missed the measured ones by 13% in the median and were mostly too high, most of all in the magnets Fe and FeSn, at 1.7 and 2.6 times the measured."}, "notes": ["BoltzTraP2 interpolated the bands from 572 irreducible k-points. The sums over the Fermi surface are at 300 K, without spin–orbit coupling. The plasma frequency is Drude's, unscreened. All electrons are taken to have one mean free path λ, which isn't calculated. Correlations that make electrons heavier are left out."], "values": {"plasma_frequency_eV": 4.33, "rms_fermi_velocity_1e5_m_per_s": 6.62, "resistivity_times_mean_free_path_1e-16_ohm_m2": 18.8, "lowest_plasma_frequency_eV": 2.42, "highest_plasma_frequency_eV": 5.02, "resistivity_times_mean_free_path_along_best_axis_1e-16_ohm_m2": 14.2, "resistivity_times_mean_free_path_along_worst_axis_1e-16_ohm_m2": 52.9}, "structure": {"cell": {"a": 3.886, "c": 29.519}, "sites": [["Pd", "2a", 0, 0, 0], ["Pd", "4e", 0, 0, 0.1955], ["Pd", "8g", 0, 0.5, 0.0728], ["In", "2b", 0, 0, 0.5], ["Sb", "4e", 0, 0, 0.2871], ["P", "4e", 0, 0, 0.1163]], "relaxed_in": "r²SCAN", "starting_structure": "a calculated one from the Alexandria database"}, "ground_state": {"method": "r²SCAN", "program": "dft", "energy_above_hull_meV_per_atom": 82, "magnetic_order": "none"}, "notes_on_the_results": {"notes": ["The plasma frequency is 5.02 eV in the ab plane and 2.42 along c, with a root mean square of 4.33. On their own k-mesh, these sums have 0.30 states per eV and atom at the Fermi level.", "The resistivity times λ is 14.2 × 10⁻¹⁶ Ω m² in the ab plane and 52.9 along c, with a harmonic mean of 18.8."]}, "run_times": {"this_property": ["r²SCAN single point with band energies (12 atoms, 200 k-points, bands at 45 k-points): 21 s on 4 vCPUs (Intel Xeon).", "r²SCAN single point with band energies, 6 runs (12 atoms, 200 k-points): from 22 s (bands at 245 k-points) to 69 s (bands at 320 k-points) on 16 vCPUs, summing to 3.6 min.", "BoltzTraP2, band interpolation and Boltzmann transport, 4 runs (12 atoms, 10 bands): from 5 s (45 irreducible k-points) to 9 s (572 irreducible k-points) on 4 vCPUs (Intel Xeon), summing to 25 s.", "Together these used 60 vCPU-minutes."]}}